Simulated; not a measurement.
{"formula": "Na2Mg2BiAs", "space_group": "P4mm", "property": "spin–orbit splittings at the band edges", "method": {"name": "r²SCAN with spin–orbit coupling", "program": "dft", "known_error": "In our tests on 11 semiconductors with no atom heavier than tellurium, r²SCAN's split-off energies were typically 5% under the measured ones (in Carrier and Wei, arXiv:cond-mat/0403409), while its gaps are usually too narrow, and its spin splittings have had only one test against measurement (Sakano et al., arXiv:1205.3005)."}, "notes": ["The bands, and so the gap, were made self-consistent with spin–orbit coupling, with no atom moved.", "Coordinates of k are in the reciprocal axes of the conventional cell.", "The remaining notes are on the crystal's structure and ground state.", "The ground state's two gaps alone don't show whether spin–orbit coupling has inverted the bands.", "Without spin–orbit coupling, the gap in r²SCAN+rVV10 of a compound of Pb, Bi or Po can be far wider than the real one, as it is in PbTe and Bi₂Te₃.", "With spin–orbit coupling a gap in r²SCAN+rVV10 is usually too narrow, unless the bands are inverted, so it needn't be nearer the real one than the gap without."], "caution": "Some of these results are doubtful; see the notes after them.", "structure": {"cell": {"a": 4.534, "c": 7.442}, "sites": [["Na", "1a", 0, 0, 0], ["Na", "1b", 0.5, 0.5, 0.2748], ["Mg", "2c", 0.5, 0, 0.6623], ["Bi", "1a", 0, 0, 0.4175], ["As", "1b", 0.5, 0.5, 0.8653]], "relaxed_in": "r²SCAN+rVV10", "starting_structure": "a calculated one from the Open Quantum Materials Database"}, "values": {"r²SCAN_gap_without_the_coupling_eV": 0.85, "r²SCAN_gap_with_the_coupling_eV": 0.47, "valence_top_at": "Γ", "conduction_bottom_at": "near k = (0.01, 0, 0)", "valence_spin_splitting_meV": 0, "valence_spin_splitting_coefficient_α_eV_Å": "under 0.05", "conduction_spin_splitting_meV": 31, "conduction_spin_splitting_coefficient_α_eV_Å": 1.1}, "ground_state": {"method": "r²SCAN+rVV10", "program": "dft", "energy_above_hull_meV_per_atom": 26, "magnetic_order": "none"}, "notes_on_the_results": {"notes": ["In so narrow a gap the coupling may have inverted the bands, which this calculation doesn't check.", "Without the coupling, neither edge is a threefold level that lies clear of the other bands, so no split-off energy is given.", "Spins at the valence edge: the band's two branches lie within 1 meV of each other. Near Γ they have no splitting that is linear in k, or one with a coefficient under 0.05 eV Å. The fit gives about 0.012, which is too small to be resolved here.", "Spins at the conduction edge: the band's two branches lie 31 meV apart. The edge lies 0.014 Å⁻¹ from Γ, where time reversal makes them meet, and 8.1 meV lower than the band there. Near Γ they part by 2αk, with a linear coefficient α of 1.10 eV Å across [0 0 1] and next to nothing along it. The spins circle round the point at right angles to k, in Rashba's pattern. Their component along any one axis makes up at most 50% of their squared length, with each direction of k weighted by its splitting squared. Rashba's pattern makes up 100% of the spins' squared length, with the same weights."]}, "run_times": {"this_property": ["r²SCAN single point, 2 runs (6 atoms): 9 s (75 k-points) and 14 s (256 k-points) on 4 vCPUs (Intel Xeon).", "r²SCAN single point with band energies, 3 runs (6 atoms, 150 k-points): from 9 s (bands at 7 k-points) to 12 s (bands at 98 k-points) on 4 vCPUs (Intel Xeon), summing to 31 s.", "r²SCAN+SOC single point with band energies (6 atoms, 100 k-points, with a search for the band edges over many further k-points): 21 s on 16 vCPUs (Intel Xeon).", "Together these used 9.2 vCPU-minutes."]}}